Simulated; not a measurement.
{"formula": "HoCuP2", "space_group": "P4/nmm", "property": "relaxed structure and formation energy", "method": {"name": "r²SCAN", "program": "our DFT code", "known_error": "On compounds of trivalent lanthanides with 4f in the core in our tests, it missed measured volumes by 1.5% and five formation enthalpies by 0.1 eV per atom on average. Its competing phases and elements may have used any of our builds. Put on one zero, their energies agreed within 0.13 meV per atom in nine of ten, but about one magnetic run in fifty ended in another state."}, "notes": ["A learned potential took the relaxation's first steps, and DFT finished it. No distortion of lower symmetry was looked for, except any that an order of spins or orbitals brings, so the crystal may be unstable against one.", "The hull is built from a list of measured and predicted phases of these elements, in the same method. Most of those were relaxed by a learned potential and then loosely by DFT, which in a few left the potential's cell as it was.", "The states at the Fermi level are averaged over about 0.1 eV.", "A label such as P1 counts that element's sites, in the structure's order.", "A real form can lie above another if it is made at high pressure or temperature. DFT can also misrank two forms, as r²SCAN puts rutile above anatase, and hcp Co above bcc.", "Ho is calculated as trivalent, with its 4f electrons held in the core, so their moment and levels are left out. Its PAW file is pslibrary's, regenerated with an added f projector that was set by agreement with VASP.", "Holding 4f in the core leaves false steps in formation energy from one lanthanide to the next. The energy above the hull mostly cancels these steps. A frozen 4f shell overstates the lanthanides' contraction."], "values": {"formation_energy_eV_per_atom": -0.998, "energy_above_hull_meV_per_atom": 22, "band_gap_eV": 0.0, "states_at_fermi_level_per_eV_per_atom": 0.21, "unenhanced_sommerfeld_coefficient_mJ_per_K2_per_mol_of_atoms": 0.49, "density_g_per_cm3": 7.28, "volume_Å3_per_atom": 16.55, "magnetic_order_without_4f_moments": "none", "dimensions_of_bonding": 3, "is_polar": false, "nearest_neighbours_Å": {"Cu–P": 2.38, "P–P": 2.61, "Ho–P": 2.84}, "neighbours": {"Ho": "8 P (4 at 2.84 and 4 at 2.90 Å), 4 Cu at 3.20 Å and 4 Ho at 3.70 Å", "Cu": "4 P at 2.38 Å, 4 Cu at 2.61 Å and 4 Ho at 3.20 Å [CuP₄ tetrahedron, angles 102 to 113°]", "P1": "4 P at 2.61 Å and 4 Ho at 2.90 Å", "P2": "4 Cu at 2.38 Å and 4 Ho at 2.84 Å"}, "lowest_mixture_of_other_formulas": [{"formula": "HoCu2P2", "space_group": "P-3m1", "share_of_atoms": 0.417, "formation_energy_eV_per_atom": -0.846, "structure_is_from": "Alexandria"}, {"formula": "HoP", "space_group": "Fm-3m", "share_of_atoms": 0.333, "formation_energy_eV_per_atom": -1.876, "structure_is_from": "the Materials Project"}, {"formula": "CuP2", "space_group": "P2_1/c", "share_of_atoms": 0.25, "formation_energy_eV_per_atom": -0.169, "structure_is_from": "the Materials Project"}], "energy_above_that_mixture_meV_per_atom": 22}, "structure": {"origin_choice": 2, "cell": {"a": 3.696, "c": 9.693}, "sites": [["Ho", "2c", 0.25, 0.25, 0.2689], ["Cu", "2a", 0.75, 0.25, 0], ["P", "2b", 0.75, 0.25, 0.5], ["P", "2c", 0.25, 0.25, 0.8456]], "relaxed_in": "r²SCAN", "before_relaxation": {"source": "a calculated one from the Materials Project", "space_group": "P4/nmm", "origin_choice": 2, "cell": {"a": 3.695, "c": 9.703}, "sites": [["Ho", "2c", 0.25, 0.25, 0.269], ["Cu", "2a", 0.75, 0.25, 0], ["P", "2b", 0.75, 0.25, 0.5], ["P", "2c", 0.25, 0.25, 0.8456]]}}, "notes_on_the_results": {"notes": ["Through its 8 P, Ho shares faces with 4 Ho, edges with 4 Ho and 4 Cu, and corners with 4 Ho and 8 Cu. Through its 4 P, Cu shares edges with 4 Ho and 4 Cu, and corners with 8 Ho and 4 Cu (Cu–P–Cu 102°).", "The formation energy is relative to hcp Ho (taken without spin, though weak 5d moments would lower that metal by about 20 meV per atom in r²SCAN with 4f frozen), fcc Cu and black P (measured enthalpies usually start from red P or else from white P, which lies higher).", "Another structure of this formula, one built by analogy in space group Pnma, lies 15 meV per atom below the crystal. That structure has a formation energy of −1.013 eV per atom and 16.7 Å³ per atom, and is listed with 16 atoms in its primitive cell. On its own mesh of k-points, that structure's gap is zero in r²SCAN.", "The relaxed crystal is itself among the listed phases, and the Materials Project or the COD lists a sample in its space group.", "No lower state came from starting with parallel spins.", "Its electrons could fill whole bands, but these overlap the next by at least 0.97 eV."]}, "run_times": {"relaxation_and_ground_state": ["The learned potential PET-OMat, first guess at the structure, which DFT may not use (8 atoms): 7 s on 4 vCPUs (Intel Xeon).", "Our DFT code, r²SCAN single point, 5 runs (8 atoms): from 10 s (256 k-points, light settings) to 18 s (845 k-points) on 4 vCPUs (AMD EPYC), summing to 66 s.", "Our DFT code, r²SCAN relaxation (8 atoms, 294 k-points, 5 steps): 16 s on 4 vCPUs (AMD EPYC).", "Our DFT code, r²SCAN single point with band energies (8 atoms, 324 k-points, bands at 164 k-points): 14 s on 4 vCPUs (AMD EPYC).", "Together these used 6.9 vCPU-minutes."]}}